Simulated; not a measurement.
{"formula": "Sc2Zr5O13", "space_group": "R3", "property": "effective masses", "method": {"name": "r²SCAN without spin–orbit coupling or phonons, as the bare bands' conductivity masses, averaged over each edge's carriers at 300 K", "program": "The DFT code and BoltzTraP2 26.3.1"}, "notes": ["A carrier's mass is the harmonic mean over directions.", "The distance to the next band is the least at one k-point, among the states within 0.1 eV of the edge.", "Coordinates of k are in the reciprocal axes of the conventional cell.", "The remaining notes are on the crystal's structure and ground state.", "The gap in r²SCAN is typically 20 to 30% too narrow, by our tests."], "caution": "Some of these results are doubtful; see the notes after them.", "structure": {"cell": {"a": 9.57, "c": 17.37}, "sites": [["Sc", "3a", 0, 0, 0], ["Sc", "9b", 0.0394, 0.2648, 0.6652], ["Zr", "3a", 0, 0, 0.4978], ["Zr", "9b", 0.0356, 0.2266, 0.1703], ["Zr", "9b", 0.1041, 0.705, 0.9905], ["Zr", "9b", 0.1473, 0.7061, 0.4848], ["O", "3a", 0, 0, 0.1358], ["O", "3a", 0, 0, 0.8488], ["O", "9b", 0.0168, 0.8189, 0.4358], ["O", "9b", 0.0245, 0.1953, 0.2945], ["O", "9b", 0.0386, 0.2509, 0.791], ["O", "9b", 0.0728, 0.2387, 0.045], ["O", "9b", 0.1173, 0.7013, 0.8643], ["O", "9b", 0.1468, 0.4659, 0.2189], ["O", "9b", 0.1572, 0.6925, 0.3604], ["O", "9b", 0.1671, 0.7324, 0.6123]], "relaxed_in": "r²SCAN", "starting_structure": "a calculated one from the Materials Project"}, "values": {"electron_mass_mₑ": 4.7, "electron_masses_by_direction_mₑ": {"in the ab plane": 4.6, "along c": 4.8}, "electron_density_of_states_mass_mₑ": 7.5, "effective_density_of_conduction_states_at_300_K_per_cm3": 5.2e+20, "conduction_bottom_at": "zone-boundary point k = (0.5, 0, 0.5)", "distance_to_the_next_conduction_band_eV": 0.0, "hole_mass_mₑ": 4.9, "hole_masses_by_direction_mₑ": {"in the ab plane": 8.0, "along c": 2.8}, "hole_density_of_states_mass_mₑ": 4.9, "effective_density_of_valence_states_at_300_K_per_cm3": 2.7e+20, "valence_top_at": "zone-boundary point k = (0, 0, 1.5)", "distance_to_the_next_valence_band_eV": 0.08}, "ground_state": {"method": "r²SCAN", "program": "dft", "energy_above_hull_meV_per_atom": 38, "magnetic_order": "none"}, "notes_on_the_results": {"on_the_method": {"known_error": "We have no test on bands as narrow as its electrons' and holes', whose masses depend strongly on the functional, and whose real carriers often hop as small polarons."}}, "run_times": {"this_property": ["r²SCAN single point with band energies, 5 runs (40 atoms, 3×3×3 k-mesh): from 22 s (bands at 23 k-points) to 2.9 min (bands at 320 k-points) on 16 vCPUs (AMD EPYC), summing to 8.6 min.", "BoltzTraP2, band interpolation and Boltzmann transport (40 atoms, 14 bands, 276 irreducible k-points): 6 s on 4 vCPUs (AMD EPYC).", "Together these used 2.3 vCPU-hours."]}}